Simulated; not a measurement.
{"formula": "EuIn4", "space_group": "C2/m", "property": "Bader charges", "method": {"name": "r²SCAN, with Bader's analysis of the density", "program": "our DFT code", "known_error": "In our tests on over 100 crystals, our DFT code's and VASP's mean charges of an element differed by 0.01 e in the median, and by about 0.3 e at most, in perchlorates, where our DFT code's match a calculation with all the electrons."}, "notes": ["Sites are numbered by element in the order of the structure's list, and are given only where an element's atoms differ by 0.05 e or more.", "A Bader charge is not an oxidation state: in a salt it's usually smaller, and in an alloy it also counts how the atoms share the space.", "Our own script averages the atoms' charges, and gives any maximum of the density on a bond between two like atoms of a non-metal or metalloid to those atoms.", "Electrons between the atoms, as in an electride, count as an atom's unless the density has a maximum there.", "The remaining notes are on the crystal's structure and ground state.", "r²SCAN puts Eu's filled 4f levels too high, which narrows the gap of a compound of divalent Eu or closes it, and its volume can be 5% too small.", "r²SCAN can choose the wrong magnetic order in a metal."], "caution": "The crystal's structure or ground state is in some doubt; see the notes after the results.", "structure": {"cell": {"a": 12.458, "b": 4.905, "c": 9.81, "beta": 111.87}, "sites": [["Eu", "4i", 0.1452, 0, 0.1967], ["In", "4i", 0.1727, 0, 0.8547], ["In", "4i", 0.177, 0, 0.5549], ["In", "4i", 0.4264, 0, 0.0846], ["In", "4i", 0.4393, 0, 0.599]], "relaxed_in": "r²SCAN", "starting_structure": "a measured one from the Crystallography Open Database"}, "values": {"mean_charges_e": {"Eu": 1.25, "In": -0.31}, "charges_of_unlike_sites_e": {"In1": -0.29, "In2": -0.26, "In3": -0.48, "In4": -0.22}, "mean_basin_volumes_Å3": {"Eu": 23.0, "In": 29.0}}, "ground_state": {"method": "r²SCAN", "program": "our DFT code", "energy_above_hull_meV_per_atom": 0, "magnetic_order": "ferromagnetic", "kind_of_order_is_decided_in_this_method": false}, "notes_on_the_results": {"notes": ["The remaining notes are on the crystal's structure and ground state.", "Learned potentials relaxed some other structures of this formula and put them higher, and DFT didn't calculate them, so one may still be lower.", "The magnetic order is undecided, since the lowest states are too close to rank with confidence."]}, "run_times": {"this_property": ["Our DFT code, r²SCAN single point with Bader charges (10 atoms, 384 k-points, spin-polarised): 65 s on 16 vCPUs (AMD EPYC)."]}}